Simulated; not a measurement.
{"formula": "C16H10", "space_group": "P2_1/c", "property": "band gap under pressure", "method": {"name": "r²SCAN+rVV10, from cells of slightly less and more volume with the shape and atoms relaxed, at 0 K", "program": "dft", "known_error": "In our tests of r²SCAN on nine mostly stiff crystals without moments, the gap's dE/d ln V was on average 1.0 eV from the measured one and its dE/dP 7 meV per GPa, though a soft crystal's error per GPa can be many times that."}, "notes": ["Its molecules, chains or layers are only weakly bound to one another, so the modulus, and any slope per GPa, is rough.", "The remaining notes are on the crystal's structure and ground state.", "In a crystal of molecules, the gap in r²SCAN+rVV10 was typically 35 to 45% narrower than by G₀W₀ in our tests."], "structure": {"cell": {"a": 6.471, "b": 5.932, "c": 14.202, "beta": 102.69}, "sites": [["C", "4e", 0.0013, 0.2149, 0.1656], ["C", "4e", 0.0962, 0.7112, 0.6037], ["C", "4e", 0.1163, 0.1453, 0.9067], ["C", "4e", 0.1618, 0.5706, 0.3757], ["C", "4e", 0.2113, 0.1478, 0.1761], ["C", "4e", 0.2577, 0.565, 0.6449], ["C", "4e", 0.2811, 0.2052, 0.4471], ["C", "4e", 0.4225, 0.0728, 0.4809], ["H", "4e", 0.0359, 0.6195, 0.8105], ["H", "4e", 0.1321, 0.624, 0.0785], ["H", "4e", 0.3252, 0.6241, 0.3854], ["H", "4e", 0.3384, 0.2623, 0.2076], ["H", "4e", 0.4205, 0.6178, 0.6512]], "relaxed_in": "r²SCAN+rVV10", "starting_structure": "a measured one from the Crystallography Open Database"}, "values": {"gap_slope_with_pressure_meV_per_GPa": -172, "gap_slope_with_log_volume_eV": 1.68, "least_direct_gap_slope_with_log_volume_eV": 1.73, "hydrostatic_bulk_modulus_GPa": 9.7}, "ground_state": {"method": "r²SCAN+rVV10", "program": "dft", "energy_above_hull_meV_per_atom": 300, "band_gap_eV": 2.36, "magnetic_order": "none"}, "notes_on_the_results": {"notes": ["With 2% less and more volume (steps of 0.02 in ln V), and the shape and atoms relaxed, the pressure changes by +0.21 and −0.18 GPa, which is a bulk modulus of 9.7 GPa. Each 1% of volume changes a by 0.44%, b by 0.14% and c by 0.48%, and the angles too.", "The r²SCAN+rVV10 gap changes by −34 meV when squeezed and by +33 meV when stretched, so dE/d ln V is 1.68 eV and dE/dP is −172.3 meV per GPa.", "The least direct gap changes by −35 meV when squeezed and by +34 meV when stretched, so its dE/d ln V is 1.73 eV and its dE/dP is −178.2 meV per GPa."]}, "run_times": {"this_property": ["r²SCAN+rVV10 relaxation in a fixed cell, 9 runs (52 atoms, 80 k-points): from 18 s (1 step) to 52 s (7 steps) on 16 vCPUs, summing to 4.6 min.", "r²SCAN+rVV10 single point with band energies, 3 runs (52 atoms, 24 k-points, bands at 46 k-points): 10 to 13 s each on 16 vCPUs, summing to 36 s.", "Together these used 83 vCPU-minutes."]}}